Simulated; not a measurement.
{"material": "amorphous SiO₂/largely crystalline HfO₂ with an oxide layer of 75% Th and 25% Mg", "family": "dipole layers between amorphous silica and largely crystalline hafnia", "design": {"dopant": "Th", "codopant": "Mg", "share": 25}, "added_cations_1e14_per_cm2": {"Mg": 1.81, "Th": 5.44}, "method": "Learned potentials made this structure. NEP89 quenched the two films, and PET-MAD relaxed them, and then, with every mass set to 25 u, melted the middle of the stack at 5000 K, held it at 3200 K for 4.5 ps, cooled it to 1400 K in 9 ps and then to 100 K, and relaxed it. r²SCAN at 500 eV (PAW, Γ point, dipole correction) then relaxed it for up to 12 steps, towards 0.12 eV/Å. Atoms tagged 0 stayed where the potentials put them, and those tagged 2 moved as one body. The undoped stacks' and crystalline oxides' values were calculated beforehand in the DFT code, with the same PAW files. A threshold shift is the vacuum step of a blank, which is the same stack with a layer of HfO₂, less this stack's.", "check_against_measurements": "This method missed its check: for six elements, differences between mean shifts were 0.32 V off, where 0.25 was allowed and predicting no change gives 0.44. That supports a large change's direction, and not its size. The other quantities are unchecked. No measured shift was compared for Th.", "limits": "There is no silicon channel, gate metal or fixed charge, and the layer was put at the interface by hand. The potentials have no explicit long-range electrostatics. PET-MAD's energies favour large dipoles more than r²SCAN's do, so it probably exaggerates differences between layers. The slab's free faces can set its gap. The melt's height is fixed by an assumed volume for each oxide, which the added thickness mostly repeats.", "note": "This is one small glass. Its step scatters from glass to glass by 0.6 to 1.2 V, depending on the layer, so only the mean of many is a prediction. A state's shares are as the DFT code divides it among the atoms, and another division would give other shares.", "zero_of_the_shifts": "The blank only adds HfO₂ to HfO₂, which should shift nothing, yet its vacuum step lies 0.26 ± 0.05 V from that of the stack with no layer, for an unknown cause. So the zero of these shifts is unsure by about that much, and those from the blank were mostly more negative than the measured ones.", "threshold_shift_of_all_cells_V": {"mean": -0.426, "standard_error": 0.066, "cells": 126, "mean_from_the_stack_with_no_layer": -0.151}, "r2SCAN": {"vacuum_step_hafnia_less_silica_eV": -1.783, "slab_gap_eV": 4.239, "highest_filled_state_shares": {"O": 0.91, "Si": 0.01, "Hf": 0.01, "Mg": 0.0, "Th": 0.08}, "lowest_empty_state_shares": {"O": 0.39, "Si": 0.0, "Hf": 0.6, "Mg": 0.0, "Th": 0.01}, "threshold_shift_V": 0.102, "largest_force_left_eV_per_angstrom": 0.25, "dopants": {"Mg": {"effective_coordination_number": 4.35, "oxygen_bond_angstrom": 2.03, "share_of_its_oxygens_on_Si": 0.75, "share_of_its_oxygens_on_Hf": 0.12}, "Th": {"effective_coordination_number": 5.84, "oxygen_bond_angstrom": 2.374, "share_of_its_oxygens_on_Si": 0.45, "share_of_its_oxygens_on_Hf": 0.55}}, "Si_O_Si_bridges": 40, "oxygens_on_one_Si": 16, "O_O_bonds": 0}, "structure_from_the_learned_potentials": {"cell_angstrom": [10.5, 10.5, 29.0], "elements": "O O Si O O Si O Si Si O O O Si O O O O O O O O O O Si O O O O O Si Si O Si Si O O O O Si O O O O Si Si O Si Si Si O O Si Si O Si O O O Si O O O Si O Si O O Si O O O Si O O Hf O O O Hf O Hf O O O O O O Hf O O Hf O O O O O Hf O Hf O Hf O Hf O Hf Hf O Hf Hf Hf O Hf O O Hf O O Hf O Hf O Hf O O O O O O O O Hf Hf O Hf O O O O Hf O Hf O O O Mg Th Th O O O O Th O O O O O O O Th O O Th O Mg Th", "tags": "1011100100000111101111000110011001011110001000101000001011010010000110101212212112111221121111211222112222122221212121221122122111121112222112121111111111111111111111", "positions_angstrom": [[7.697, 8.237, 11.579], [4.267, 9.809, 8.686], [2.191, 5.497, 10.263], [1.378, 2.702, 14.506], [1.809, 5.091, 11.793], [1.011, 0.326, 6.638], [6.202, 9.382, 6.765], [8.11, 1.184, 13.159], [4.406, 6.244, 7.107], [1.91, 1.123, 5.537], [3.037, 5.492, 7.498], [6.726, 3.792, 5.078], [10.164, 8.204, 6.526], [1.274, 6.624, 9.615], [7.754, 1.877, 11.67], [4.452, 3.195, 11.872], [9.468, 6.811, 13.013], [7.624, 4.59, 7.496], [3.119, 1.248, 9.991], [5.447, 5.678, 13.152], [5.341, 8.449, 10.59], [3.575, 6.419, 10.564], [8.337, 10.475, 7.756], [10.288, 6.881, 9.067], [7.386, 8.302, 8.804], [2.134, 4.156, 9.324], [7.383, 10.359, 10.207], [5.408, 3.419, 7.359], [9.9, 5.67, 8.061], [4.336, 1.749, 11.047], [6.126, 10.01, 14.933], [10.489, 1.35, 7.344], [3.357, 1.663, 6.064], [3.796, 8.052, 10.949], [8.288, 2.269, 6.424], [10.304, 9.025, 11.966], [2.666, 9.098, 10.34], [10.454, 9.792, 18.002], [6.894, 8.815, 10.287], [9.252, 4.658, 5.574], [2.946, 2.609, 7.345], [0.332, 9.541, 5.912], [4.106, 0.809, 12.342], [2.288, 4.052, 7.673], [7.985, 3.82, 6.105], [8.599, 2.178, 9.06], [7.353, 1.467, 10.132], [4.647, 9.438, 7.144], [2.855, 10.318, 9.237], [0.233, 6.815, 5.891], [1.908, 10.267, 7.863], [6.268, 4.406, 8.349], [8.918, 1.454, 7.662], [4.84, 5.424, 5.741], [0.068, 9.865, 13.36], [10.433, 8.205, 8.14], [1.554, 10.317, 13.826], [6.607, 4.158, 9.92], [7.622, 9.087, 7.419], [9.405, 6.962, 10.378], [4.16, 0.255, 6.291], [5.475, 5.844, 8.316], [9.254, 7.784, 11.759], [4.175, 7.852, 6.897], [10.364, 5.351, 6.529], [8.543, 8.26, 6.366], [1.026, 4.237, 6.672], [3.307, 8.714, 17.632], [5.968, 8.398, 14.95], [4.233, 2.712, 5.147], [5.717, 1.696, 10.098], [5.255, 3.833, 5.763], [5.934, 4.224, 20.125], [6.693, 0.768, 23.862], [8.481, 9.769, 17.521], [6.696, 4.268, 23.872], [1.442, 0.766, 23.863], [8.778, 5.614, 19.125], [2.737, 9.508, 23.494], [2.377, 8.133, 18.847], [9.844, 4.218, 18.182], [9.463, 2.516, 22.103], [5.336, 0.836, 20.233], [9.041, 4.276, 12.314], [7.11, 0.011, 13.664], [9.134, 7.768, 23.915], [6.741, 6.014, 21.91], [6.809, 2.281, 19.736], [3.341, 5.597, 19.541], [6.738, 9.518, 21.905], [1.506, 6.157, 19.736], [7.607, 8.288, 19.021], [9.284, 3.927, 16.317], [5.497, 7.648, 20.327], [6.742, 2.524, 21.908], [8.399, 8.059, 16.577], [4.525, 4.414, 18.564], [1.49, 6.012, 21.91], [2.74, 2.512, 23.496], [6.694, 7.769, 23.864], [6.161, 9.45, 19.779], [4.659, 0.212, 14.766], [7.989, 9.514, 23.489], [4.21, 9.51, 22.103], [0.076, 0.766, 22.389], [7.99, 2.514, 23.493], [3.787, 4.776, 16.729], [7.99, 6.015, 23.496], [2.738, 6.01, 23.498], [0.075, 7.765, 22.39], [3.883, 7.762, 23.921], [3.964, 1.075, 18.092], [3.888, 4.26, 23.922], [2.76, 5.195, 14.353], [5.324, 7.762, 22.393], [9.981, 9.036, 14.613], [4.212, 6.012, 22.11], [9.23, 7.194, 15.05], [1.441, 7.762, 23.866], [0.079, 4.265, 22.393], [0.659, 2.513, 17.993], [1.009, 9.566, 19.67], [9.134, 0.762, 23.914], [9.461, 9.516, 22.097], [3.344, 2.812, 19.112], [3.882, 0.757, 23.916], [1.492, 2.522, 21.909], [5.651, 2.435, 18.028], [0.573, 4.256, 20.13], [2.627, 10.031, 16.975], [7.023, 6.331, 19.561], [5.329, 4.264, 22.397], [7.537, 0.378, 19.038], [1.506, 2.325, 19.801], [2.501, 0.494, 19.384], [4.214, 2.515, 22.109], [1.488, 9.513, 21.907], [9.138, 4.263, 23.916], [5.324, 0.762, 22.391], [4.684, 9.461, 18.237], [2.252, 5.894, 16.189], [1.445, 4.265, 23.871], [0.311, 7.75, 20.294], [9.462, 6.015, 22.106], [3.539, 5.939, 12.693], [3.81, 2.534, 14.324], [7.542, 2.549, 16.284], [6.816, 0.095, 16.31], [7.716, 5.84, 14.887], [6.036, 5.778, 17.899], [1.017, 5.576, 17.826], [6.857, 4.248, 12.203], [0.179, 0.829, 20.33], [3.419, 7.528, 16.504], [3.561, 8.006, 12.554], [0.393, 6.089, 15.231], [9.664, 0.736, 13.176], [8.29, 2.949, 18.609], [9.214, 0.946, 16.392], [5.694, 6.21, 15.408], [5.615, 3.53, 15.014], [7.885, 2.516, 14.032], [0.316, 4.503, 13.475], [3.177, 1.917, 16.465], [3.429, 9.808, 13.383], [0.932, 1.018, 16.179]]}, "structure_after_r2SCAN": {"cell_angstrom": [10.5, 10.5, 29.0], "elements": "O O Si O O Si O Si Si O O O Si O O O O O O O O O O Si O O O O O Si Si O Si Si O O O O Si O O O O Si Si O Si Si Si O O Si Si O Si O O O Si O O O Si O Si O O Si O O O Si O O Hf O O O Hf O Hf O O O O O O Hf O O Hf O O O O O Hf O Hf O Hf O Hf O Hf Hf O Hf Hf Hf O Hf O O Hf O O Hf O Hf O Hf O O O O O O O O Hf Hf O Hf O O O O Hf O Hf O O O Mg Th Th O O O O Th O O O O O O O Th O O Th O Mg Th", "tags": "1011100100000111101111000110011001011110001000101000001011010010000110101212212112111221121111211222112222122221212121221122122111121112222112121111111111111111111111", "positions_angstrom": [[7.727, 8.279, 11.572], [4.267, 9.809, 8.686], [2.149, 5.472, 10.259], [1.355, 2.487, 14.138], [1.751, 5.05, 11.757], [1.011, 0.326, 6.638], [6.202, 9.382, 6.765], [8.376, 1.289, 12.885], [4.406, 6.244, 7.107], [1.91, 1.123, 5.537], [3.037, 5.492, 7.498], [6.726, 3.792, 5.078], [10.164, 8.204, 6.526], [1.235, 6.643, 9.679], [7.714, 2.006, 11.568], [4.331, 3.185, 11.693], [9.598, 6.792, 12.819], [7.624, 4.59, 7.496], [3.065, 1.236, 9.943], [5.349, 5.695, 13.24], [5.346, 8.42, 10.583], [3.557, 6.386, 10.513], [8.337, 10.475, 7.756], [10.288, 6.881, 9.067], [7.386, 8.302, 8.804], [2.091, 4.149, 9.303], [7.376, 10.395, 10.231], [5.408, 3.419, 7.359], [9.9, 5.67, 8.061], [4.341, 1.728, 10.911], [6.178, 10.195, 14.683], [10.489, 1.35, 7.344], [3.357, 1.663, 6.064], [3.785, 8.014, 10.905], [8.288, 2.269, 6.424], [10.443, 8.868, 11.634], [2.658, 9.06, 10.3], [10.515, 9.532, 17.528], [6.889, 8.846, 10.278], [9.252, 4.658, 5.574], [2.946, 2.609, 7.345], [0.332, 9.541, 5.912], [4.259, 0.754, 12.196], [2.288, 4.052, 7.673], [7.985, 3.82, 6.105], [8.599, 2.178, 9.06], [7.317, 1.509, 10.056], [4.647, 9.438, 7.144], [2.842, 10.291, 9.223], [0.233, 6.815, 5.891], [1.908, 10.267, 7.863], [6.268, 4.406, 8.349], [8.918, 1.454, 7.662], [4.84, 5.424, 5.741], [0.183, 9.765, 12.98], [10.433, 8.205, 8.14], [1.642, 10.208, 13.499], [6.589, 4.136, 9.907], [7.622, 9.087, 7.419], [9.233, 6.886, 10.236], [4.16, 0.255, 6.291], [5.475, 5.844, 8.316], [9.266, 7.737, 11.587], [4.175, 7.852, 6.897], [10.364, 5.351, 6.529], [8.543, 8.26, 6.366], [1.026, 4.237, 6.672], [3.447, 8.603, 17.142], [5.901, 8.644, 14.402], [4.233, 2.712, 5.147], [5.691, 1.692, 9.934], [5.255, 3.833, 5.763], [6.07, 4.08, 19.688], [6.87, 0.612, 23.39], [8.537, 9.664, 17.108], [6.874, 4.111, 23.4], [1.619, 0.61, 23.391], [8.985, 5.537, 18.703], [2.915, 9.352, 23.022], [2.494, 7.985, 18.312], [10.002, 4.081, 17.778], [9.64, 2.36, 21.631], [5.482, 0.692, 19.776], [9.072, 4.415, 11.953], [7.271, 0.363, 13.623], [9.312, 7.612, 23.443], [6.918, 5.858, 21.438], [6.938, 2.135, 19.272], [3.53, 5.5, 19.032], [6.915, 9.362, 21.433], [1.686, 6.001, 19.303], [7.752, 8.161, 18.58], [9.518, 3.931, 15.886], [5.656, 7.509, 19.87], [6.92, 2.368, 21.436], [8.106, 7.994, 16.036], [4.71, 4.279, 18.091], [1.667, 5.856, 21.438], [2.917, 2.356, 23.024], [6.871, 7.613, 23.392], [6.279, 9.314, 19.318], [4.735, 0.438, 14.673], [8.167, 9.358, 23.017], [4.387, 9.354, 21.631], [0.253, 0.61, 21.917], [8.168, 2.358, 23.021], [4.132, 4.686, 16.212], [8.168, 5.859, 23.024], [2.916, 5.854, 23.026], [0.252, 7.609, 21.918], [4.06, 7.606, 23.449], [4.093, 0.965, 17.504], [4.065, 4.104, 23.45], [2.658, 4.878, 14.132], [5.501, 7.606, 21.921], [10.016, 9.066, 14.295], [4.39, 5.856, 21.638], [9.397, 7.188, 14.754], [1.619, 7.606, 23.394], [0.256, 4.109, 21.921], [0.718, 2.366, 17.606], [1.131, 9.408, 19.159], [9.312, 0.606, 23.442], [9.639, 9.36, 21.625], [3.504, 2.683, 18.634], [4.06, 0.601, 23.444], [1.67, 2.366, 21.437], [5.788, 2.332, 17.543], [0.733, 4.105, 19.712], [2.783, 9.88, 16.415], [7.22, 6.202, 19.167], [5.506, 4.108, 21.925], [7.723, 0.247, 18.676], [1.678, 2.169, 19.324], [2.622, 0.35, 18.798], [4.392, 2.358, 21.637], [1.666, 9.357, 21.435], [9.315, 4.107, 23.444], [5.501, 0.606, 21.919], [4.819, 9.303, 17.762], [2.432, 5.764, 15.877], [1.623, 4.108, 23.399], [0.49, 7.595, 19.832], [9.64, 5.859, 21.634], [3.474, 5.916, 12.624], [3.883, 2.657, 14.001], [7.683, 2.482, 15.832], [6.828, 0.061, 16.134], [7.886, 5.765, 14.447], [6.261, 5.658, 17.509], [1.233, 5.321, 17.44], [6.941, 4.362, 12.198], [0.353, 0.66, 19.863], [3.658, 7.398, 16.044], [3.533, 7.964, 12.502], [0.583, 6.206, 15.043], [9.787, 0.59, 12.608], [8.383, 2.878, 18.139], [9.264, 0.833, 16.034], [6.012, 6.557, 15.227], [6.06, 3.169, 14.294], [8.698, 2.589, 13.78], [0.153, 4.31, 13.403], [3.111, 1.915, 16.093], [3.588, 9.774, 13.305], [0.999, 0.898, 15.716]]}, "run_times": ["melt and quench of 2 cells with the learned potential PET-MAD, 64 runs (166 atoms): 3,061 to 6,061 s each on 4 vCPUs (AMD EPYC, Intel Xeon).", "r²SCAN relaxation, 127 runs (166 atoms): 162 to 914 s each on 16 vCPUs (AMD EPYC, Intel Xeon).", "HSE06 single point, 4 runs (166 atoms): 492 to 948 s each on 16 vCPUs (AMD EPYC, Intel Xeon)."]}